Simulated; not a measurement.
{"formula": "CaZr4O9", "space_group": "C2/m", "property": "orbital make-up of the electronic states", "method": {"name": "r²SCAN, with Löwdin's projections of the states", "program": "our DFT code", "known_error": "In our tests on 61 crystals, our DFT code and VASP agreed within 0.05 eV on a centre and 1 point on a share nine times in ten, but another choice of orbitals often changes a share by 10 to 60% of itself, and typically moves a centre by 0.1 eV, or by 0.3 for an early metal's d and 0.7 for a metal's p."}, "notes": ["Our DFT code projects the states on free atoms' orbitals, made orthogonal by Löwdin's method, and our own script averages over energy, so counts and shares are approximate.", "A shell's centre is the mean energy of the middle 80% of its filled states, over all its element's atoms, and its marks are the means around their 10% and 90% points. Its count includes its share of the bonds, so a formally empty shell has one too.", "What a shell has below the lowest energy that is counted, as in the 2s bands of N, O and F, is left out, so its count can be short.", "Energies are from the valence-band top, and states are counted down to −12 eV. A shell may have gaps between its marks, so its centre is a mean and needn't be a level. Weight in a distant band can pull a mark far out, and the centre too.", "The shares of the highest filled and the lowest empty state are means over any states that are degenerate with them. Those within 0.3 eV can differ, since a flatter band nearby can outweigh that state.", "The rest of the states lies in shells that aren't named, such as most elements' outer s, or in no orbital, as between the atoms. Most metals' empty p shells aren't projected on, so their neighbours' counts and shares take in part of that weight.", "The empty d shell of Ca is projected on for the shares, and not for the counts.", "The d shell of Ca is wide enough to take in part of the neighbours' states, so its weight in the filled states can be too high.", "The remaining notes are on the crystal's structure and ground state.", "The gap in r²SCAN is typically 20 to 30% too narrow, by our tests."], "values": {"filled_shells": {"Zr 4d": {"electrons_per_atom": 1.7, "centre_eV": -3.11, "lower_mark_eV": -4.3, "upper_mark_eV": -1.2}, "O 2p": {"electrons_per_atom": 5.0, "centre_eV": -2.09, "lower_mark_eV": -3.9, "upper_mark_eV": -0.5}}, "shares_within_0.3_eV_of_the_valence_band_top_percent": {"O 2p": 95, "Zr 4d": 2, "Ca 3d": 1, "the rest": 2}, "shares_within_0.3_eV_of_the_conduction_band_bottom_percent": {"Ca 3d": 59, "O 2p": 5, "Zr 4d": 2, "the rest": 34}, "shares_of_the_highest_filled_state_percent": {"O 2p": 96, "Zr 4d": 2, "the rest": 2}, "shares_of_the_lowest_empty_state_percent": {"Ca 3d": 60, "O 2p": 6, "Zr 4d": 1, "the rest": 33}}, "structure": {"cell": {"a": 32.681, "b": 3.473, "c": 6.134, "beta": 92.28}, "sites": [["Ca", "2a", 0, 0, 0], ["Ca", "2d", 0, 0.5, 0.5], ["Zr", "4i", 0.0873, 0, 0.6688], ["Zr", "4i", 0.1919, 0, 0.3962], ["Zr", "4i", 0.2934, 0, 0.1161], ["Zr", "4i", 0.3951, 0, 0.8257], ["O", "4i", 0.0263, 0, 0.6928], ["O", "4i", 0.0727, 0, 0.0606], ["O", "4i", 0.1286, 0, 0.3949], ["O", "4i", 0.182, 0, 0.7578], ["O", "4i", 0.2301, 0, 0.1196], ["O", "4i", 0.2842, 0, 0.4764], ["O", "4i", 0.3314, 0, 0.8397], ["O", "4i", 0.39, 0, 0.1828], ["O", "4i", 0.4318, 0, 0.5612]], "relaxed_in": "r²SCAN", "starting_structure": "a calculated one from the Alexandria database"}, "ground_state": {"method": "r²SCAN", "program": "our DFT code", "energy_above_hull_meV_per_atom": 102, "magnetic_order": "none"}, "notes_on_the_results": {"notes": ["The remaining notes are on the crystal's structure and ground state.", "Another structure of this formula, one from the Materials Project in space group C2/c, lies 98 meV per atom below the crystal."]}, "run_times": {"this_property": ["Our DFT code, r²SCAN single point with density of states, 2 runs (28 atoms, 196 k-points, 2,304-point k-mesh for the density of states): 3.9 to 4.2 min each on 16 vCPUs (AMD EPYC).", "Of these, the runs added for the analysis of the shells (methods run: r²SCAN) used 67 vCPU-minutes.", "Of these, the runs added for the analysis of the band edges (methods run: r²SCAN) used 62 vCPU-minutes.", "A calculation may also rest on runs that weren't added for it."]}}